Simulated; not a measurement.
{"formula": "Bi2Ga4O9", "space_group": "Pbam", "property": "infrared spectrum", "method": {"name": "r²SCAN, from the harmonic vibrations at Γ and the Born charges", "program": "dft", "known_error": "In our tests of r²SCAN on 200 measured infrared and Raman lines of 41 crystals, half of the frequencies were within 1.6% and nine in ten within 7%, soft ones worst, but no intensity was compared with a measurement."}, "notes": ["By symmetry, the optical modes are 12Ag + 12B1g + 9B2g + 9B3g, seen in Raman spectra alone; 8B1u + 14B2u + 14B3u, seen in infrared spectra alone; and 9Au, seen in neither.", "Only a few kinds of bond are examined in naming a mode's motion, so it may also stretch others.", "The lines are at their harmonic, transverse frequencies, and a negative one is imaginary. Stability away from Γ wasn't calculated. Intensities are areas, averaged over directions and for a mole of the formula as it's written. A relative one has the largest as 100, and is null where symmetry forbids the line. Brackets give the direction of the field that is absorbed. Only the main shares of the kinetic energy are given.", "The values leave out spin–orbit coupling.", "The remaining notes are on the crystal's structure and ground state.", "With spin–orbit coupling a gap in r²SCAN is usually too narrow, so it needn't be nearer the real one than the gap without."], "caution": "Some of these results are doubtful; see the notes after them.", "structure": {"cell": {"a": 7.965, "b": 8.311, "c": 5.906}, "sites": [["Bi", "4g", 0.1748, 0.3297, 0], ["Ga", "4e", 0, 0, 0.2582], ["Ga", "4h", 0.1492, 0.6632, 0.5], ["O", "2d", 0, 0.5, 0.5], ["O", "4g", 0.1473, 0.0685, 0], ["O", "4h", 0.1321, 0.0927, 0.5], ["O", "8i", 0.1301, 0.7929, 0.2433]], "relaxed_in": "r²SCAN", "starting_structure": "a calculated one from the Materials Project"}, "values": {"infrared_active_lines": 36, "strongest_line_cm-1": null, "as_calculated_for_the_unstable_structure": {"strongest_line_cm-1": 417, "its_intensity_km_per_mol": 1467, "total_intensity_km_per_mol": 11531, "highest_polar_longitudinal_frequency_cm-1": 876, "lines": [{"frequency_cm-1": -39, "symmetry": "Au", "relative_intensity": null, "raman_active": false, "kinetic_energy": "O 56%, Bi 35%"}, {"frequency_cm-1": 53, "symmetry": "B1u (∥ c)", "relative_intensity": 16, "raman_active": false, "kinetic_energy": "O 94%"}, {"frequency_cm-1": 65, "symmetry": "B2g", "relative_intensity": null, "raman_active": true, "kinetic_energy": "Bi 87%"}, {"frequency_cm-1": 66, "symmetry": "B3g", "relative_intensity": null, "raman_active": true, "kinetic_energy": "Bi 89%"}, {"frequency_cm-1": 73, "symmetry": "B2u (∥ b)", "relative_intensity": 5, "raman_active": false, "kinetic_energy": "Bi 64%, O 20%, Ga 16%"}, {"frequency_cm-1": 90, "symmetry": "Ag", "relative_intensity": null, "raman_active": true, "kinetic_energy": "Bi 98%"}, {"frequency_cm-1": 92, "symmetry": "B3u (∥ a)", "relative_intensity": 0, "raman_active": false, "kinetic_energy": "Bi 43%, O 40%, Ga 17%"}, {"frequency_cm-1": 96, "symmetry": "Ag", "relative_intensity": null, "raman_active": true, "kinetic_energy": "Bi 89%"}, {"frequency_cm-1": 101, "symmetry": "B1g", "relative_intensity": null, "raman_active": true, "kinetic_energy": "Bi 81%, O 16%"}, {"frequency_cm-1": 107, "symmetry": "B2u (∥ b)", "relative_intensity": 0, "raman_active": false, "kinetic_energy": "O 45%, Ga 35%, Bi 20%"}, {"frequency_cm-1": 108, "symmetry": "Au", "relative_intensity": null, "raman_active": false, "kinetic_energy": "O 47%, Bi 46%"}, {"frequency_cm-1": 115, "symmetry": "B3u (∥ a)", "relative_intensity": 8, "raman_active": false, "kinetic_energy": "Bi 45%, O 34%, Ga 21%"}, {"frequency_cm-1": 117, "symmetry": "B1u (∥ c)", "relative_intensity": 4, "raman_active": false, "kinetic_energy": "Ga 44%, Bi 35%, O 21%"}, {"frequency_cm-1": 122, "symmetry": "B1g", "relative_intensity": null, "raman_active": true, "kinetic_energy": "Bi 87%"}, {"frequency_cm-1": 130, "symmetry": "B2u (∥ b)", "relative_intensity": 10, "raman_active": false, "kinetic_energy": "Bi 43%, Ga 41%, O 16%"}, {"frequency_cm-1": 135, "symmetry": "Au", "relative_intensity": null, "raman_active": false, "kinetic_energy": "Ga 70%, O 18%"}, {"frequency_cm-1": 135, "symmetry": "B3g", "relative_intensity": null, "raman_active": true, "kinetic_energy": "Ga 57%, O 42%"}, {"frequency_cm-1": 140, "symmetry": "B3u (∥ a)", "relative_intensity": 7, "raman_active": false, "kinetic_energy": "Ga 63%, Bi 19%, O 19%"}, {"frequency_cm-1": 157, "symmetry": "B2g", "relative_intensity": null, "raman_active": true, "kinetic_energy": "Ga 90%"}, {"frequency_cm-1": 158, "symmetry": "B3u (∥ a)", "relative_intensity": 0, "raman_active": false, "kinetic_energy": "Ga 50%, O 31%, Bi 19%"}, {"frequency_cm-1": 168, "symmetry": "B2u (∥ b)", "relative_intensity": 4, "raman_active": false, "kinetic_energy": "O 50%, Ga 49%"}, {"frequency_cm-1": 174, "symmetry": "B3g", "relative_intensity": null, "raman_active": true, "kinetic_energy": "Ga 88%"}, {"frequency_cm-1": 181, "symmetry": "Au", "relative_intensity": null, "raman_active": false, "kinetic_energy": "O 51%, Ga 45%"}, {"frequency_cm-1": 182, "symmetry": "B2g", "relative_intensity": null, "raman_active": true, "kinetic_energy": "Ga 74%, O 26%"}, {"frequency_cm-1": 191, "symmetry": "B3u (∥ a)", "relative_intensity": 4, "raman_active": false, "kinetic_energy": "Ga 47%, O 44%"}, {"frequency_cm-1": 202, "symmetry": "Ag", "relative_intensity": null, "raman_active": true, "kinetic_energy": "Ga 88%"}, {"frequency_cm-1": 203, "symmetry": "B1u (∥ c)", "relative_intensity": 2, "raman_active": false, "kinetic_energy": "Ga 56%, O 39%"}, {"frequency_cm-1": 209, "symmetry": "B1g", "relative_intensity": null, "raman_active": true, "kinetic_energy": "Ga 78%"}, {"frequency_cm-1": 214, "symmetry": "B2g", "relative_intensity": null, "raman_active": true, "kinetic_energy": "O 48%, Ga 47%"}, {"frequency_cm-1": 215, "symmetry": "B2u (∥ b)", "relative_intensity": 29, "raman_active": false, "kinetic_energy": "O 53%, Ga 46%"}, {"frequency_cm-1": 216, "symmetry": "B3g", "relative_intensity": null, "raman_active": true, "kinetic_energy": "Ga 67%, O 30%"}, {"frequency_cm-1": 233, "symmetry": "B1g", "relative_intensity": null, "raman_active": true, "kinetic_energy": "O 84%"}, {"frequency_cm-1": 236, "symmetry": "B2u (∥ b)", "relative_intensity": 1, "raman_active": false, "kinetic_energy": "Ga 58%, O 30%"}, {"frequency_cm-1": 238, "symmetry": "Ag", "relative_intensity": null, "raman_active": true, "kinetic_energy": "O 86%"}, {"frequency_cm-1": 269, "symmetry": "Au", "relative_intensity": null, "raman_active": false, "kinetic_energy": "O 63%, Ga 35%"}, {"frequency_cm-1": 278, "symmetry": "B3u (∥ a)", "relative_intensity": 20, "raman_active": false, "kinetic_energy": "Ga 64%, O 29%"}, {"frequency_cm-1": 291, "symmetry": "B1u (∥ c)", "relative_intensity": 24, "raman_active": false, "kinetic_energy": "O 59%, Ga 36%"}, {"frequency_cm-1": 292, "symmetry": "B2g", "relative_intensity": null, "raman_active": true, "kinetic_energy": "Ga 57%, O 37%"}, {"frequency_cm-1": 294, "symmetry": "Ag", "relative_intensity": null, "raman_active": true, "kinetic_energy": "Ga 81%, O 19%"}, {"frequency_cm-1": 297, "symmetry": "B3g", "relative_intensity": null, "raman_active": true, "kinetic_energy": "Ga 66%, O 30%"}, {"frequency_cm-1": 302, "symmetry": "B1g", "relative_intensity": null, "raman_active": true, "kinetic_energy": "Ga 71%, O 27%"}, {"frequency_cm-1": 310, "symmetry": "B2u (∥ b)", "relative_intensity": 29, "raman_active": false, "kinetic_energy": "Ga 51%, O 48%"}, {"frequency_cm-1": 311, "symmetry": "B3u (∥ a)", "relative_intensity": 0, "raman_active": false, "kinetic_energy": "O 69%, Ga 27%"}, {"frequency_cm-1": 323, "symmetry": "Ag", "relative_intensity": null, "raman_active": true, "kinetic_energy": "O 73%, Ga 24%"}, {"frequency_cm-1": 335, "symmetry": "B3g", "relative_intensity": null, "raman_active": true, "kinetic_energy": "O 99%", "motion": "stretches Ga–O"}, {"frequency_cm-1": 342, "symmetry": "B3u (∥ a)", "relative_intensity": 71, "raman_active": false, "kinetic_energy": "O 74%, Ga 25%"}, {"frequency_cm-1": 347, "symmetry": "B2g", "relative_intensity": null, "raman_active": true, "kinetic_energy": "O 94%", "motion": "stretches Ga–O"}, {"frequency_cm-1": 350, "symmetry": "Ag", "relative_intensity": null, "raman_active": true, "kinetic_energy": "Ga 54%, O 46%"}, {"frequency_cm-1": 357, "symmetry": "B1g", "relative_intensity": null, "raman_active": true, "kinetic_energy": "Ga 90%"}, {"frequency_cm-1": 359, "symmetry": "Ag", "relative_intensity": null, "raman_active": true, "kinetic_energy": "O 72%, Ga 27%"}, {"frequency_cm-1": 362, "symmetry": "B2u (∥ b)", "relative_intensity": 51, "raman_active": false, "kinetic_energy": "O 85%"}, {"frequency_cm-1": 363, "symmetry": "B3u (∥ a)", "relative_intensity": 17, "raman_active": false, "kinetic_energy": "O 73%, Ga 25%", "motion": "stretches Ga–O"}, {"frequency_cm-1": 369, "symmetry": "Au", "relative_intensity": null, "raman_active": false, "kinetic_energy": "O 93%", "motion": "stretches Ga–O"}, {"frequency_cm-1": 376, "symmetry": "B1g", "relative_intensity": null, "raman_active": true, "kinetic_energy": "O 72%, Ga 28%"}, {"frequency_cm-1": 382, "symmetry": "B2u (∥ b)", "relative_intensity": 19, "raman_active": false, "kinetic_energy": "O 69%, Ga 31%"}, {"frequency_cm-1": 399, "symmetry": "B1u (∥ c)", "relative_intensity": 85, "raman_active": false, "kinetic_energy": "O 82%, Ga 18%", "motion": "stretches Ga–O"}, {"frequency_cm-1": 417, "symmetry": "B2u (∥ b)", "relative_intensity": 100, "raman_active": false, "kinetic_energy": "O 95%"}, {"frequency_cm-1": 418, "symmetry": "Au", "relative_intensity": null, "raman_active": false, "kinetic_energy": "O 81%, Ga 19%", "motion": "stretches Ga–O"}, {"frequency_cm-1": 436, "symmetry": "B3g", "relative_intensity": null, "raman_active": true, "kinetic_energy": "O 96%", "motion": "stretches Ga–O"}, {"frequency_cm-1": 442, "symmetry": "Ag", "relative_intensity": null, "raman_active": true, "kinetic_energy": "O 93%", "motion": "stretches Ga–O"}, {"frequency_cm-1": 453, "symmetry": "B1u (∥ c)", "relative_intensity": 41, "raman_active": false, "kinetic_energy": "O 97%", "motion": "stretches Ga–O"}, {"frequency_cm-1": 473, "symmetry": "B2g", "relative_intensity": null, "raman_active": true, "kinetic_energy": "O 96%", "motion": "stretches Ga–O"}, {"frequency_cm-1": 474, "symmetry": "B1g", "relative_intensity": null, "raman_active": true, "kinetic_energy": "O 99%"}, {"frequency_cm-1": 494, "symmetry": "B3u (∥ a)", "relative_intensity": 49, "raman_active": false, "kinetic_energy": "O 91%", "motion": "stretches Ga–O"}, {"frequency_cm-1": 511, "symmetry": "B2g", "relative_intensity": null, "raman_active": true, "kinetic_energy": "O 93%", "motion": "stretches Ga–O"}, {"frequency_cm-1": 539, "symmetry": "B3g", "relative_intensity": null, "raman_active": true, "kinetic_energy": "O 97%", "motion": "stretches Ga–O"}, {"frequency_cm-1": 554, "symmetry": "B3u (∥ a)", "relative_intensity": 5, "raman_active": false, "kinetic_energy": "O 98%"}, {"frequency_cm-1": 559, "symmetry": "B1g", "relative_intensity": null, "raman_active": true, "kinetic_energy": "O 95%", "motion": "stretches Ga–O"}, {"frequency_cm-1": 561, "symmetry": "B2u (∥ b)", "relative_intensity": 0, "raman_active": false, "kinetic_energy": "O 92%", "motion": "stretches Ga–O"}, {"frequency_cm-1": 563, "symmetry": "Au", "relative_intensity": null, "raman_active": false, "kinetic_energy": "O 96%", "motion": "stretches Ga–O"}, {"frequency_cm-1": 566, "symmetry": "B1g", "relative_intensity": null, "raman_active": true, "kinetic_energy": "O 97%", "motion": "stretches Ga–O"}, {"frequency_cm-1": 569, "symmetry": "B1u (∥ c)", "relative_intensity": 0, "raman_active": false, "kinetic_energy": "O 97%", "motion": "stretches Ga–O"}, {"frequency_cm-1": 583, "symmetry": "Ag", "relative_intensity": null, "raman_active": true, "kinetic_energy": "O 97%", "motion": "stretches Ga–O"}, {"frequency_cm-1": 609, "symmetry": "B3g", "relative_intensity": null, "raman_active": true, "kinetic_energy": "O 92%", "motion": "stretches Ga–O"}, {"frequency_cm-1": 618, "symmetry": "B1u (∥ c)", "relative_intensity": 70, "raman_active": false, "kinetic_energy": "O 92%", "motion": "stretches Ga–O"}, {"frequency_cm-1": 623, "symmetry": "B2g", "relative_intensity": null, "raman_active": true, "kinetic_energy": "O 94%", "motion": "stretches Ga–O"}, {"frequency_cm-1": 631, "symmetry": "Au", "relative_intensity": null, "raman_active": false, "kinetic_energy": "O 95%", "motion": "stretches Ga–O"}, {"frequency_cm-1": 648, "symmetry": "B2u (∥ b)", "relative_intensity": 23, "raman_active": false, "kinetic_energy": "O 92%", "motion": "stretches Ga–O"}, {"frequency_cm-1": 670, "symmetry": "B3u (∥ a)", "relative_intensity": 30, "raman_active": false, "kinetic_energy": "O 92%", "motion": "stretches Ga–O"}, {"frequency_cm-1": 691, "symmetry": "B3u (∥ a)", "relative_intensity": 25, "raman_active": false, "kinetic_energy": "O 95%", "motion": "stretches Ga–O"}, {"frequency_cm-1": 693, "symmetry": "B2u (∥ b)", "relative_intensity": 6, "raman_active": false, "kinetic_energy": "O 94%", "motion": "stretches Ga–O"}, {"frequency_cm-1": 699, "symmetry": "Ag", "relative_intensity": null, "raman_active": true, "kinetic_energy": "O 96%", "motion": "stretches Ga–O"}, {"frequency_cm-1": 711, "symmetry": "B1g", "relative_intensity": null, "raman_active": true, "kinetic_energy": "O 94%", "motion": "stretches Ga–O"}, {"frequency_cm-1": 777, "symmetry": "Ag", "relative_intensity": null, "raman_active": true, "kinetic_energy": "O 96%", "motion": "stretches Ga–O"}, {"frequency_cm-1": 791, "symmetry": "B1g", "relative_intensity": null, "raman_active": true, "kinetic_energy": "O 95%", "motion": "stretches Ga–O"}, {"frequency_cm-1": 860, "symmetry": "B2u (∥ b)", "relative_intensity": 19, "raman_active": false, "kinetic_energy": "O 94%", "motion": "stretches Ga–O"}, {"frequency_cm-1": 865, "symmetry": "B3u (∥ a)", "relative_intensity": 9, "raman_active": false, "kinetic_energy": "O 94%", "motion": "stretches Ga–O"}]}}, "measured": ["The measured highest infrared-active phonon that isn't an LO mode is 851 cm⁻¹, by infrared absorption, on a powder (Rüscher et al., Diffusion Fundamentals, 2010).", "A measured frequency includes anharmonicity, which a harmonic one leaves out, and a mode that the measurement doesn't see can lie higher."], "ground_state": {"method": "r²SCAN", "program": "dft", "energy_above_hull_meV_per_atom": 0, "magnetic_order": "none"}, "notes_on_the_results": {"notes": ["The second strongest line, at 399 cm⁻¹, is 85% as strong as the strongest, so a small error could make them change places. No line or strength counts as a value, since the structure is unstable.", "The Born charges, as means over directions and each element's atoms, are 3.96 for Bi, 3.15 for Ga and −2.28 for O. A line's dipole needn't follow from the mean Born charges, since their principal values run from 3.23 to 5.37 for Bi and from −3.84 to −1.46 for O.", "An imaginary frequency means that in r²SCAN the crystal would distort along that vibration. Moving the atoms along the vibration at 39i cm⁻¹ would lower the space group to P2_12_12.", "The remaining notes are on the crystal's structure and ground state.", "The crystal's relaxation began in space group Pnma with 60 atoms in the primitive cell, and ended within 0.03 Å of the higher symmetry of space group Pbam.", "The ground state's band edges weren't searched for again with spin–orbit coupling, so its gap with that may be too wide.", "Without spin–orbit coupling, a wide gap in r²SCAN of an oxide of Bi is typically within about 10% of the measured edge of absorption."]}, "run_times": {"this_property": ["r²SCAN DFPT Γ-point phonons, permittivity and Born charges with their ground state (30 atoms, 24 k-points, further k-points of its own for the field's response): 2.6 min on 16 vCPUs (AMD EPYC).", "r²SCAN DFPT Γ-point phonons with their ground state (30 atoms, 96 k-points): 2.8 min on 16 vCPUs (AMD EPYC).", "Together these used 86 vCPU-minutes."]}}